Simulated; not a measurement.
{"formula": "TlNiPtO4", "space_group": "Imma", "property": "magnetic ground state among collinear orders", "method": {"name": "r²SCAN+U (U = 2.4 eV on Ni)", "program": "dft", "known_error": "On oxides and halides with a U in our tests, it told rightly whether a magnet has a net moment or is an antiferromagnet in 158 of 184, missed measured ordered moments by 0.3 μB on average, and gave an order to 10 of 11 that really have none. Its competing phases and elements may have used any of our builds. Put on one zero, their energies agreed within 0.13 meV per atom in nine of ten, but about one magnetic run in fifty ended in another state."}, "notes": ["The moments are spins alone, and a site's is that within a sphere whose radius is about 0.4 of its atom's shortest bond.", "The values with spin–orbit coupling rest on a further run, with no atom moved and the spins started along c. All the others leave it out.", "Moments that are too large can reverse the polarisation's sign, as they do in iron."], "caution": "Some of these results are doubtful; see the notes after them.", "values": {"magnetic_order": "ferromagnetic", "kind_of_order_is_decided_in_this_method": true, "net_moment_μB_per_formula_unit": 1.44, "magnetisation_T": 0.19, "site_moments_μB": {"Tl": -0.05, "Ni": 1.68, "Pt": -0.07}, "spin_polarisation_at_fermi_level_percent": -6, "with_spin_orbit": {"sizes_of_spin_moments_μB": {"Ni": 1.68}, "net_spin_moment_μB_per_formula_unit": 1.36}, "without_it_on_the_same_k_points": {"sizes_of_spin_moments_μB": {"Ni": 1.68}, "net_spin_moment_μB_per_formula_unit": 1.37}, "list_of_orders": [{"order": "parallel spins", "energy_meV_per_magnetic_atom": 0}, {"order": "spins opposed in none of the Ni–Ni pairs at 3.19 Å and 1/4 at 5.49 Å", "energy_meV_per_magnetic_atom": 11.1}, {"order": "spins opposed in none of the Ni–Ni pairs at 3.19 Å and all at 5.49 Å", "energy_meV_per_magnetic_atom": 17.6}, {"order": "spins opposed in none of the Ni–Ni pairs at 3.19 Å and half at 5.49 Å", "energy_meV_per_magnetic_atom": 19.6}, {"order": "spins opposed in all of the Ni–Ni pairs at 3.19 Å and all at 5.49 Å", "energy_meV_per_magnetic_atom": 23}]}, "structure": {"cell": {"a": 6.323, "b": 6.387, "c": 8.973}, "sites": [["Tl", "4e", 0, 0.25, 0.6184], ["Ni", "4a", 0, 0, 0], ["Pt", "4c", 0.25, 0.25, 0.25], ["O", "8h", 0, 0.049, 0.2333], ["O", "8i", 0.2101, 0.25, 0.0247]], "relaxed_in": "r²SCAN+U (U = 2.4 eV on Ni)", "starting_structure": "a calculated one from the Alexandria database"}, "ground_state": {"method": "r²SCAN+U", "program": "dft", "energy_above_hull_meV_per_atom": 126}, "notes_on_the_results": {"notes": ["By their coarse meshes of k-points, the list's energies can be several meV off.", "The polarisation is averaged over about 0.1 eV, and is negative since it favours the minority spin.", "This is the lowest state found from 14 collinear starts. The list's distances and energies, per Ni, are from rougher runs with fewer k-points, on the structure relaxed from parallel spins. With the two compared states relaxed and with the full k-points, the best other state of short period (spins opposed in none of the pairs at 3.19 Å and all at 5.49 Å) lies 17.4 meV per Ni higher. An order that turns over less often, as with two layers up and two down, or unevenly, as with one spin in four, lies closer to parallel spins, at +9.8 meV per Ni with the full k-points, but isn't counted as the best other state. The list leaves out further states, from +24 up.", "The electrons with a U may settle in several states, and this is the lowest that a search found in this cell.", "The crystal comes out as a metal with its U, which suits insulators: a U favours moments, and an order of charges or orbitals that would open a gap can be missed."]}}